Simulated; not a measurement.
{"formula": "BaFe2AmO5", "space_group": "P4/mmm", "property": "altermagnetism and spin splitting", "method": {"name": "r²SCAN+U (U = 2.5 eV on Fe)", "program": "dft", "known_error": "Its classing of a given order agreed with a second analysis for all 137 antiferromagnets in our tests, so it is as sure as the calculated order and structure."}, "notes": ["These values belong to the calculated collinear order, which may well not be the real one, and another order would have others.", "The values leave out spin–orbit coupling.", "The remaining notes are on the crystal's structure and ground state.", "Nearly all the compounds of Am from which the hull is built are copies of like elements' compounds, so a missing competing phase is likelier than usual.", "A partly filled 5f shell has several states in r²SCAN, and a calculation can end in one that is up to 0.1 eV per atom above the lowest, with another gap and another ranking of the magnetic orders. In our tests against measurement, r²SCAN bound trivalent americium too weakly, by about 0.8 eV for each Am atom, and tetravalent by 0.4. So it can make americium divalent where it really isn't.", "The moments on americium are the spins alone, without the orbital moment. In trivalent americium, the usual kind, the orbital moment cancels the spin, so americium may really have no moment.", "r²SCAN puts the filled 5f levels of americium too high and the empty ones too low, which can close a gap.", "r²SCAN+U can choose the wrong magnetic order, or give one to a crystal that really has none."], "caution": "The crystal's structure or ground state is in some doubt; see the notes after the results.", "structure": {"cell": {"a": 3.965, "c": 7.608}, "sites": [["Ba", "1a", 0, 0, 0], ["Fe", "2h", 0.5, 0.5, 0.2657], ["Am", "1b", 0, 0, 0.5], ["O", "1c", 0.5, 0.5, 0], ["O", "4i", 0, 0.5, 0.3057]], "relaxed_in": "r²SCAN+U (U = 2.5 eV on Fe)", "starting_structure": "a calculated one, made by putting other elements into a structure from the Materials Project or the Crystallography Open Database, with its cell estimated from like compounds, by learned potentials and a fit to DFT's volumes"}, "values": {"is_altermagnet": false, "largest_spin_moment_within_a_sphere_μB": 5.52}, "ground_state": {"method": "r²SCAN+U", "program": "dft", "energy_above_hull_meV_per_atom": 18, "magnetic_order": "antiferromagnetic"}, "notes_on_the_results": {"notes": ["In the calculated order, spins are opposed in half of the Am–Fe pairs at 3.32 Å and in none of the Fe–Fe pairs at 3.57 Å. The real crystal's pattern can be another.", "It isn't an altermagnet, since a translation takes one spin's atoms to the other's, which makes the two spins' bands the same at every k-point. None of the orders that were searched is one.", "The remaining notes are on the crystal's structure and ground state.", "The crystal lies 18 meV per atom above another structure of this formula, one built by analogy with a form of BaNdFe₂O₅, in space group Pmma.", "The lowest calculated mixture of competing phases rests on the fitted energy of Fe, with which that metal's compounds are usually off by 0.1 eV for each of its atoms, and seldom by over 0.3. Alloys and other metal-rich compounds of Fe are left out in r²SCAN+U, and one of them might lower the mixture.", "In its magnetic order, a distortion strains the crystal by up to 0.2%, which is averaged out in the structure that is given.", "The crystal comes out as a metal with its U, which suits insulators: a U favours moments, and an order of charges or orbitals that would open a gap can be missed.", "Spin–orbit coupling takes the ground state's density of states at the Fermi level from 0.06 to 0.10 per eV per atom."]}}